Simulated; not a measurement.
{"material": "Mg₀.₀₆₂₅Cd₀.₀₆₂₅Zn₀.₈₇₅O/ZnO on ZnO(0001)", "family": "junctions of wurtzite nitrides and oxides", "design": {"substrate": "ZnO", "face": "0001", "first": "Mg0.0625Cd0.0625Zn0.875O", "second": "ZnO"}, "junction": "Mg₀.₀₆₂₅Cd₀.₀₆₂₅Zn₀.₈₇₅O/ZnO on ZnO(0001)", "substrate": "ZnO", "face": "0001", "method": "VASP. Each layer is strained to the substrate's lattice and relaxed in r²SCAN+rVV10. Its band edges are HSE06's, plus the shift that spin–orbit coupling gives the valence edge in r²SCAN. A superlattice of the two, relaxed in r²SCAN, lines them up. An alloy's conduction edge is the centre of its lowest unfolded valley.", "check_against_measurements": {"summary": "Against ten measured wurtzite junctions, all with GaN or ZnO as one side, changes in the barrier for holes were worse than predicting none. That comes from ScAlN on GaN, which missed a second-hand value (Jin et al., 2020, as quoted by Lonergan et al., 2026) by 0.79 eV. Our DFT code gives the same barrier within 0.01, and the cause is unchecked. Scandium was left out of these rules after that was seen. The other nine missed by 0.07 on average, where their measured barriers average only 0.11 and none is over 0.25, so they miss the bar too. Of four barriers for electrons, two came out at about half the measured value, and one at over twice it. Larger barriers are unchecked, and the gaps weren't scored.", "properties": {"barrier for electrons": {"bar": "missed, with only four measured junctions against the six needed, which were 0.18 eV off on barriers that average 0.33", "least_change_taken_as_resolved": "0.35 eV"}, "barrier for holes": {"bar": "missed, with an error in a change of 0.25 eV, or 0.09 without one junction with scandium, where predicting no change has 0.17 and the bar is half of that", "least_change_taken_as_resolved": "0.35 eV"}}, "failed": {"barrier for holes, counting one junction with scandium, which was then left out of the family": "an error in a change of 0.25 eV, against a bar of 0.09 and 0.17 for predicting no change"}}, "limits": "The atoms are at rest and the interfaces abrupt. Each layer is taken as coherent and uniform, whether or not it could be grown so. This method's gaps are mostly too small, by up to about 0.3 eV in cubic III–V compounds, 0.5 in cubic II–VI ones and 0.9 in ZnO, so it can close a narrow gap that is really open. On this polar face the layers' polarisation gives them fields. The barriers are the steps at the interfaces, without those. An alloy's small cell can split its top valence bands without any strain, which lifts its valence edge. The small cell also mixes the valleys, so the conduction edge can lie 0.3 eV above the cell's lowest level, and is then uncertain by about 0.1. The line-up is the mean over two cuts of the alloy's cell, of which the first is shown.", "definition": "A barrier is the step in energy that a carrier meets in passing from the first layer into the second, as the mean of the superlattice's two interfaces. For electrons it is the second layer's conduction edge less the first's, and for holes the first layer's valence edge less the second's.", "barriers_eV": {"HSE06": {"electrons": 0.064, "holes": -0.014}, "HSE06 with spin–orbit coupling": {"electrons": 0.064, "holes": -0.021}}, "alignment_as_calculated": "of type II, with electrons in the first layer and holes in the second, whose edges lie 2.41 eV apart, though its smaller barrier is near enough to zero for the method's error to change the type", "fields_along_0001_in_the_superlattices_layers_MV_per_cm": [-0.4, 1.4], "first_layer": {"material": "Mg0.0625Cd0.0625Zn0.875O", "cell": "one special quasirandom structure of 32 atoms", "unstrained_a_by_Vegards_law_A": 3.252, "mean_strain_in_plane_percent": -0.74, "strain_along_growth_axis_percent": 0.6, "mean_tensile_stress_in_plane_GPa": -1.6, "mean_bond_lengths_A": {"Cd–O": 2.153, "Mg–O": 1.956, "Zn–O": 1.969}, "band_gap_eV": {"HSE06": 2.441, "HSE06 with spin–orbit coupling": 2.428}, "HSE06_valleys_above_conduction_edge_eV": {"Γ": [0.0], "U": [4.72, 4.73, 4.72], "M": [5.22, 5.22, 5.22], "K": [6.51]}, "r2SCAN_splitting_of_top_two_valence_bands_by_strain_and_the_cells_low_symmetry_eV": 0.033, "structure_before_relaxing": {"cell_A": [[6.456, 0.0, 0.0], [-3.228, 5.591, 0.0], [0.0, 0.0, 10.551]], "symbols": ["Mg", "O", "Zn", "O", "Zn", "O", "Zn", "O", "Zn", "O", "Cd", "O", "Zn", "O", "Zn", "O", "Zn", "O", "Zn", "O", "Zn", "O", "Zn", "O", "Zn", "O", "Zn", "O", "Zn", "O", "Zn", "O"], "positions_A": [[0.0, 1.864, 1.319], [0.0, 1.864, 3.297], [1.614, 0.932, 3.957], [1.614, 0.932, 0.659], [0.0, 1.864, 6.594], [0.0, 1.864, 8.573], [1.614, 0.932, 9.232], [1.614, 0.932, 5.935], [-1.614, 4.659, 1.319], [-1.614, 4.659, 3.297], [0.0, 3.727, 3.957], [0.0, 3.727, 0.659], [-1.614, 4.659, 6.594], [-1.614, 4.659, 8.573], [0.0, 3.727, 9.232], [0.0, 3.727, 5.935], [3.228, 1.864, 1.319], [3.228, 1.864, 3.297], [4.842, 0.932, 3.957], [4.842, 0.932, 0.659], [3.228, 1.864, 6.594], [3.228, 1.864, 8.573], [4.842, 0.932, 9.232], [4.842, 0.932, 5.935], [1.614, 4.659, 1.319], [1.614, 4.659, 3.297], [3.228, 3.727, 3.957], [3.228, 3.727, 0.659], [1.614, 4.659, 6.594], [1.614, 4.659, 8.573], [3.228, 3.727, 9.232], [3.228, 3.727, 5.935]]}, "structure_after_relaxing": {"cell_A": [[6.456, 0.0, 0.0], [-3.228, 5.591, 0.0], [0.0, 0.0, 10.567]], "symbols": ["Mg", "O", "Zn", "O", "Zn", "O", "Zn", "O", "Zn", "O", "Cd", "O", "Zn", "O", "Zn", "O", "Zn", "O", "Zn", "O", "Zn", "O", "Zn", "O", "Zn", "O", "Zn", "O", "Zn", "O", "Zn", "O"], "positions_A": [[-0.0, 1.855, 1.261], [-0.0, 1.751, 3.204], [1.598, 0.932, 3.951], [1.623, 0.948, 0.648], [0.0, 1.823, 6.675], [0.0, 1.85, 8.641], [1.637, 0.938, 9.254], [1.604, 0.929, 5.938], [-1.618, 4.669, 1.252], [-1.719, 4.723, 3.212], [-0.0, 3.732, 4.038], [-0.0, 3.72, 0.648], [-1.651, 4.677, 6.653], [-1.631, 4.667, 8.621], [-0.0, 3.739, 9.226], [0.0, 3.725, 6.201], [3.228, 1.847, 1.34], [3.228, 1.858, 3.325], [4.858, 0.932, 3.951], [4.833, 0.948, 0.648], [3.228, 1.861, 6.573], [3.228, 1.862, 8.549], [4.819, 0.939, 9.254], [4.852, 0.929, 5.938], [1.618, 4.668, 1.252], [1.719, 4.723, 3.212], [3.228, 3.732, 3.937], [3.228, 3.699, 0.648], [1.652, 4.677, 6.653], [1.631, 4.667, 8.621], [3.228, 3.704, 9.253], [3.228, 3.731, 5.928]]}}, "second_layer": {"material": "ZnO", "cell": "four atoms", "unstrained_a_by_Vegards_law_A": 3.228, "mean_strain_in_plane_percent": 0.0, "strain_along_growth_axis_percent": -0.02, "mean_tensile_stress_in_plane_GPa": -0.1, "mean_bond_lengths_A": {"Zn–O": 1.97}, "band_gap_eV": {"HSE06": 2.491, "HSE06 with spin–orbit coupling": 2.472}, "HSE06_valleys_above_conduction_edge_eV": {"Γ": [-0.0], "U": [4.82, 4.82, 4.82], "M": [5.35, 5.35, 5.35], "K": [6.86]}, "r2SCAN_splitting_of_top_two_valence_bands_eV": 0.036, "structure_before_relaxing": {"cell_A": [[3.228, 0.0, 0.0], [-1.614, 2.796, 0.0], [0.0, 0.0, 5.214]], "symbols": ["Zn", "O", "Zn", "O"], "positions_A": [[0.0, 1.864, 1.304], [0.0, 1.864, 3.259], [1.614, 0.932, 3.91], [1.614, 0.932, 0.652]]}, "structure_after_relaxing": {"cell_A": [[3.228, 0.0, 0.0], [-1.614, 2.796, 0.0], [0.0, 0.0, 5.213]], "symbols": ["Zn", "O", "Zn", "O"], "positions_A": [[0.0, 1.864, 1.293], [-0.0, 1.864, 3.268], [1.614, 0.932, 3.899], [1.614, 0.932, 0.662]]}}, "superlattice_before_relaxing": {"cell_A": [[6.456, 0.0, 0.0], [-3.228, 5.591, 0.0], [0.0, 0.0, 31.49]], "symbols": ["Mg", "O", "Zn", "O", "Zn", "O", "Zn", "O", "Zn", "O", "Cd", "O", "Zn", "O", "Zn", "O", "Zn", "O", "Zn", "O", "Zn", "O", "Zn", "O", "Zn", "O", "Zn", "O", "Zn", "O", "Zn", "O", "Mg", "O", "Zn", "O", "Zn", "O", "Cd", "O", "Zn", "O", "Zn", "O", "Zn", "O", "Zn", "O", "Zn", "O", "Zn", "O", "Zn", "O", "Zn", "O", "Zn", "O", "Zn", "O", "Zn", "O", "Zn", "O", "Zn", "O", "Zn", "O", "Zn", "O", "Zn", "O", "Zn", "O", "Zn", "O", "Zn", "O", "Zn", "O", "Zn", "O", "Zn", "O", "Zn", "O", "Zn", "O", "Zn", "O", "Zn", "O", "Zn", "O", "Zn", "O"], "positions_A": [[-0.0, 1.855, 1.261], [-0.0, 1.751, 3.204], [1.598, 0.932, 3.951], [1.623, 0.948, 0.648], [0.0, 1.823, 6.675], [0.0, 1.85, 8.641], [1.637, 0.938, 9.254], [1.604, 0.929, 5.938], [-1.618, 4.669, 1.252], [-1.719, 4.723, 3.212], [-0.0, 3.732, 4.038], [-0.0, 3.72, 0.648], [-1.651, 4.677, 6.653], [-1.631, 4.667, 8.621], [-0.0, 3.739, 9.226], [0.0, 3.725, 6.201], [3.228, 1.847, 1.34], [3.228, 1.858, 3.325], [4.858, 0.932, 3.951], [4.833, 0.948, 0.648], [3.228, 1.861, 6.573], [3.228, 1.862, 8.549], [4.819, 0.939, 9.254], [4.852, 0.929, 5.938], [1.618, 4.668, 1.252], [1.719, 4.723, 3.212], [3.228, 3.732, 3.937], [3.228, 3.699, 0.648], [1.652, 4.677, 6.653], [1.631, 4.667, 8.621], [3.228, 3.704, 9.253], [3.228, 3.731, 5.928], [-0.0, 1.855, 11.828], [-0.0, 1.751, 13.771], [1.598, 0.932, 14.518], [1.623, 0.948, 11.215], [-1.618, 4.669, 11.819], [-1.719, 4.723, 13.779], [-0.0, 3.732, 14.605], [-0.0, 3.72, 11.215], [3.228, 1.847, 11.907], [3.228, 1.858, 13.892], [4.858, 0.932, 14.518], [4.833, 0.948, 11.215], [1.618, 4.668, 11.819], [1.719, 4.723, 13.779], [3.228, 3.732, 14.504], [3.228, 3.699, 11.215], [0.0, 1.864, 17.144], [-0.0, 1.864, 19.119], [1.614, 0.932, 19.75], [1.614, 0.932, 16.512], [0.0, 1.864, 22.357], [-0.0, 1.864, 24.332], [1.614, 0.932, 24.963], [1.614, 0.932, 21.725], [0.0, 1.864, 27.57], [-0.0, 1.864, 29.545], [1.614, 0.932, 30.176], [1.614, 0.932, 26.938], [-1.614, 4.659, 17.144], [-1.614, 4.659, 19.119], [-0.0, 3.727, 19.75], [0.0, 3.727, 16.512], [-1.614, 4.659, 22.357], [-1.614, 4.659, 24.332], [-0.0, 3.727, 24.963], [0.0, 3.727, 21.725], [-1.614, 4.659, 27.57], [-1.614, 4.659, 29.545], [-0.0, 3.727, 30.176], [0.0, 3.727, 26.938], [3.228, 1.864, 17.144], [3.228, 1.864, 19.119], [4.842, 0.932, 19.75], [4.842, 0.932, 16.512], [3.228, 1.864, 22.357], [3.228, 1.864, 24.332], [4.842, 0.932, 24.963], [4.842, 0.932, 21.725], [3.228, 1.864, 27.57], [3.228, 1.864, 29.545], [4.842, 0.932, 30.176], [4.842, 0.932, 26.938], [1.614, 4.659, 17.144], [1.614, 4.659, 19.119], [3.228, 3.727, 19.75], [3.228, 3.727, 16.512], [1.614, 4.659, 22.357], [1.614, 4.659, 24.332], [3.228, 3.727, 24.963], [3.228, 3.727, 21.725], [1.614, 4.659, 27.57], [1.614, 4.659, 29.545], [3.228, 3.727, 30.176], [3.228, 3.727, 26.938]]}, "superlattice_after_relaxing": {"cell_A": [[6.456, 0.0, 0.0], [-3.228, 5.591, 0.0], [0.0, 0.0, 31.49]], "symbols": ["Mg", "O", "Zn", "O", "Zn", "O", "Zn", "O", "Zn", "O", "Cd", "O", "Zn", "O", "Zn", "O", "Zn", "O", "Zn", "O", "Zn", "O", "Zn", "O", "Zn", "O", "Zn", "O", "Zn", "O", "Zn", "O", "Mg", "O", "Zn", "O", "Zn", "O", "Cd", "O", "Zn", "O", "Zn", "O", "Zn", "O", "Zn", "O", "Zn", "O", "Zn", "O", "Zn", "O", "Zn", "O", "Zn", "O", "Zn", "O", "Zn", "O", "Zn", "O", "Zn", "O", "Zn", "O", "Zn", "O", "Zn", "O", "Zn", "O", "Zn", "O", "Zn", "O", "Zn", "O", "Zn", "O", "Zn", "O", "Zn", "O", "Zn", "O", "Zn", "O", "Zn", "O", "Zn", "O", "Zn", "O"], "positions_A": [[-0.0, 1.85, 1.262], [-0.0, 1.764, 3.2], [1.602, 0.956, 3.941], [1.617, 0.949, 0.65], [-0.0, 1.848, 6.656], [-0.0, 1.875, 8.624], [1.636, 0.959, 9.227], [1.605, 0.953, 5.929], [-1.621, 4.676, 1.265], [-1.72, 4.744, 3.221], [-0.001, 3.744, 4.025], [-0.0, 3.718, 0.683], [-1.651, 4.701, 6.635], [-1.628, 4.688, 8.603], [-0.0, 3.76, 9.212], [-0.0, 3.749, 6.188], [3.228, 1.856, 1.32], [3.228, 1.88, 3.311], [4.853, 0.956, 3.941], [4.839, 0.949, 0.65], [3.228, 1.886, 6.559], [3.228, 1.886, 8.534], [4.82, 0.959, 9.227], [4.851, 0.954, 5.929], [1.62, 4.676, 1.265], [1.719, 4.744, 3.221], [3.227, 3.75, 3.932], [3.228, 3.712, 0.653], [1.651, 4.701, 6.635], [1.628, 4.688, 8.603], [3.228, 3.73, 9.226], [3.228, 3.754, 5.921], [0.0, 1.871, 11.796], [0.0, 1.768, 13.739], [1.602, 0.956, 14.488], [1.621, 0.97, 11.19], [-1.618, 4.692, 11.8], [-1.721, 4.745, 13.76], [-0.0, 3.748, 14.565], [-0.0, 3.738, 11.202], [3.228, 1.876, 11.87], [3.228, 1.883, 13.859], [4.854, 0.956, 14.488], [4.835, 0.97, 11.19], [1.618, 4.692, 11.8], [1.721, 4.745, 13.76], [3.228, 3.752, 14.485], [3.228, 3.728, 11.19], [0.0, 1.827, 17.19], [0.0, 1.828, 19.156], [1.628, 0.921, 19.782], [1.609, 0.933, 16.475], [0.0, 1.84, 22.367], [0.0, 1.836, 24.337], [1.609, 0.899, 24.972], [1.619, 0.906, 21.749], [0.0, 1.838, 27.592], [-0.0, 1.851, 29.565], [1.628, 0.919, 30.175], [1.608, 0.903, 26.944], [-1.647, 4.681, 17.188], [-1.628, 4.652, 19.154], [0.0, 3.708, 19.738], [0.0, 3.729, 16.732], [-1.609, 4.628, 22.368], [-1.612, 4.628, 24.339], [0.0, 3.696, 24.976], [0.0, 3.699, 21.72], [-1.614, 4.631, 27.582], [-1.613, 4.643, 29.552], [-0.0, 3.72, 30.194], [-0.0, 3.699, 26.948], [3.228, 1.867, 17.117], [3.228, 1.849, 19.099], [4.829, 0.921, 19.782], [4.847, 0.933, 16.475], [3.228, 1.836, 22.387], [3.228, 1.833, 24.355], [4.847, 0.899, 24.972], [4.838, 0.906, 21.749], [3.228, 1.836, 27.553], [3.228, 1.85, 29.522], [4.827, 0.919, 30.175], [4.848, 0.903, 26.944], [1.648, 4.681, 17.188], [1.629, 4.652, 19.154], [3.228, 3.699, 19.783], [3.228, 3.736, 16.473], [1.609, 4.628, 22.368], [1.612, 4.628, 24.339], [3.228, 3.701, 24.97], [3.228, 3.696, 21.749], [1.614, 4.631, 27.582], [1.613, 4.643, 29.552], [3.228, 3.704, 30.176], [3.228, 3.705, 26.941]]}, "run_times": ["r²SCAN+rVV10 relaxation of a strained layer in VASP, 2 runs (4 to 32 atoms): 170 to 2,276 s each on 16 vCPUs (AMD EPYC, Intel Xeon).", "r²SCAN and HSE06 levels of a strained layer in VASP, 2 runs (4 to 32 atoms): 267 to 4,387 s each on 16 vCPUs (AMD EPYC, Intel Xeon).", "r²SCAN levels of a strained layer, without and with spin–orbit coupling, in VASP, 2 runs (4 to 32 atoms): 101 to 1,021 s each on 16 vCPUs (AMD EPYC).", "r²SCAN relaxation of the superlattice in VASP, 2 runs (96 atoms): 1,302 to 1,766 s each on 60 vCPUs (Intel Xeon)."]}